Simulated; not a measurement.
{"formula": "Ta2C", "space_group": "P-3m1", "property": "lattice thermal conductivity", "of": {"temperature_K": 300}, "method": {"name": "the phonons' Boltzmann equation with three-phonon, four-phonon and isotope scattering but none by electrons, and wave-like tunnelling between branches, on forces from r²SCAN", "program": "The DFT code, phono3py 4.13 and FourPhonon 1.3, with our own scripts for the force constants", "known_error": "In our test on six metals, against the lattice's part in published calculations that have the electrons' scattering, three came within 15% and three were about 2 to 4 times too high, and four carbides and nitrides that we checked for their high values were 4 to 9 times too high."}, "notes": ["The conductivity is a mean over directions, for the perfect lattice as it is at 0 K, whether or not that survives to this temperature.", "The force constants were fitted to the forces in 96 randomly displaced supercells, without the long-range forces of Born charges, which need a gap.", "In r²SCAN the crystal has no gap, or one of under 0.1 eV. Heat that electrons carry, which is most of a good metal's, is left out, and so is their scattering of phonons. In our test, InAs, InSb and black phosphorus, whose calculated gaps are under 0.1 eV, came within 13% of their measured conductivities. Cu, TiC and θ-TaN came within 15% of the lattice's part in published calculations that have that scattering, but W was 4 times as high. Al was about 2 to 3.5 times as high as published even without it.", "The strongest bonds set the cubic forces' share, which says little of a loosely held atom.", "The carriers' medians are weighted by the heat that each mode carries, and that of the free path needn't be the product of the other two. These medians follow whichever modes still carry the heat, so more scattering can raise them.", "The carriers' speed along a direction is only its part that way, and the figures that name no direction are of the mean.", "Branches are counted from the lowest at each wavevector.", "The phonons' mesh has 5,733 wavevectors, and a listed mode's share of the heat is that of all its equivalent wavevectors together. The modes nearest Γ also stand for the longer waves that the mesh misses, so their shares, and those of the lowest frequencies, depend on the mesh.", "The grains' walls are taken to scatter every phonon.", "The heat capacity and the diffusivity too are the vibrations' alone.", "The supercells' electrons are smeared by 0.2 eV, which weakens any anomaly that comes from the Fermi surface.", "Wavevectors q are in the reciprocal axes of the conventional cell.", "The values leave out spin–orbit coupling."], "caution": "Some of these results are doubtful; see the notes after them.", "values": {"conductivity_W_per_m_K": 230, "conductivity_by_axis_W_per_m_K": {"a": 300, "b": 300, "c": 92}, "isotopically_pure_conductivity_W_per_m_K": 230, "conductivity_in_100_nm_grains_W_per_m_K": 52, "lattice_thermal_diffusivity_mm2_per_s": 98, "isochoric_heat_capacity_MJ_per_m3_K": 2.38, "heat_carriers": {"median_free_path_nm": 400, "median_speed_km_per_s": 1.9, "median_lifetime_ps": 110, "percent_of_heat_capacity_that_carries_half_the_heat": 13}, "heat_carriers_along_the_best_direction": {"median_speed_km_per_s": 1.5, "median_lifetime_ps": 110, "percent_of_heat_capacity_that_carries_half_the_heat": 7.1}, "heat_carriers_along_the_worst_direction": {"median_speed_km_per_s": 1.3, "median_lifetime_ps": 120, "percent_of_heat_capacity_that_carries_half_the_heat": 3.7}, "frequency_below_which_heat_is_carried_cm-1": {"50%": 133, "90%": 173}, "percent_of_heat_by_frequency_cm-1": {"0 to 20": 1, "20 to 40": 3, "40 to 60": 3, "60 to 80": 4, "80 to 100": 10, "100 to 120": 16, "120 to 140": 18, "140 to 160": 21, "160 to 180": 17, "180 to 200": 4, "over 200": 1}, "percent_of_heat_by_branch": {"1": 24, "2": 23, "3": 22, "4": 19, "5": 10, "6": 2, "7 to 9": 0}, "modes_that_carry_the_most_heat": [{"branch": 3, "at": "q = (1/21, 0, 0)", "equivalent_wavevectors": 6, "frequency_cm-1": 34, "speed_km_per_s": 5.8, "lifetime_ps": 170, "percent_of_heat": 0.8}, {"branch": 3, "at": "q = (1/21, 0, 1/13)", "equivalent_wavevectors": 6, "frequency_cm-1": 41, "speed_km_per_s": 5.2, "lifetime_ps": 170, "percent_of_heat": 0.5}, {"branch": 3, "at": "q = (0, 0, 1/13)", "equivalent_wavevectors": 2, "frequency_cm-1": 30, "speed_km_per_s": 5.8, "lifetime_ps": 280, "percent_of_heat": 0.4}, {"branch": 3, "at": "q = (1/7, 1/21, 1/13)", "equivalent_wavevectors": 12, "frequency_cm-1": 112, "speed_km_per_s": 4.3, "lifetime_ps": 130, "percent_of_heat": 0.4}, {"branch": 3, "at": "q = (1/7, 1/21, 2/13)", "equivalent_wavevectors": 12, "frequency_cm-1": 117, "speed_km_per_s": 4.2, "lifetime_ps": 130, "percent_of_heat": 0.4}, {"branch": 3, "at": "q = (2/21, 1/21, 1/13)", "equivalent_wavevectors": 12, "frequency_cm-1": 87, "speed_km_per_s": 4.8, "lifetime_ps": 82, "percent_of_heat": 0.3}, {"branch": 2, "at": "q = (1/21, 0, 0)", "equivalent_wavevectors": 6, "frequency_cm-1": 19, "speed_km_per_s": 3.4, "lifetime_ps": 190, "percent_of_heat": 0.3}, {"branch": 3, "at": "q = (0, 1/21, 1/13)", "equivalent_wavevectors": 6, "frequency_cm-1": 46, "speed_km_per_s": 5.6, "lifetime_ps": 87, "percent_of_heat": 0.3}], "heat_capacity_weighted_anharmonic_linewidth_percent_of_frequency": 0.072, "cubic_forces_at_classical_thermal_displacements_percent_of_harmonic": 10, "four_phonon_percent_of_heat_carrying_phonons_scattering": 14, "tunnelling_percent_of_conductivity": 0}, "measured": ["Measured: thermal conductivity 36 W/(m K) (ceramic, 293 K, pressed and sintered)."], "structure": {"cell": {"a": 3.11, "c": 4.943}, "sites": [["Ta", "2d", "1/3", "2/3", 0.2534], ["C", "1a", 0, 0, 0]], "relaxed_in": "r²SCAN", "starting_structure": "a measured one from the Crystallography Open Database"}, "ground_state": {"method": "r²SCAN", "program": "dft", "energy_above_hull_meV_per_atom": 0, "magnetic_order": "none"}, "notes_on_the_results": {"notes": ["Its phonons live so long that scattering by electrons, which is left out, may well dominate. So the conductivity may be several times too high, and fall too fast with temperature.", "The conductivity would be 45% higher without four-phonon scattering, and 41% lower in the relaxation-time approximation. The rise without four-phonon scattering is more than those collisions' share suggests, partly since it rests on modes with little other scattering, which are sampled coarsely.", "A separate calculation of its harmonic spectrum, by frozen waves, found no imaginary mode at its own wavevectors.", "The remaining notes are on the crystal's structure and ground state.", "Learned potentials relaxed some other structures of this formula and put them higher, and DFT didn't calculate them, so one may still be lower."]}, "run_times": {"this_property": ["Drawing of randomly displaced supercells: 1 s on 4 vCPUs (AMD EPYC).", "r²SCAN single point, 98 runs: from 5 s (18 atoms, 80 k-points) to 62 s (30 atoms, 105 k-points) on 16 vCPUs, summing to 26 min.", "r²SCAN single point, 2 runs (18 atoms, 60 k-points): 13 to 35 s each on 4 vCPUs.", "phono3py and FourPhonon, phonon Boltzmann transport with three-phonon scattering and randomly sampled four-phonon processes, after a fit of force constants to given forces (3 atoms, 5,733 three-phonon q-points): 8.0 min on 16 vCPUs (AMD EPYC).", "Together these used 9.2 vCPU-hours."]}}